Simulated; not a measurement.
{"formula": "La4Sb2PSe", "space_group": "P2/m", "property": "Bader charges", "method": {"name": "r²SCAN+rVV10, with Bader's analysis of the density", "program": "our DFT code", "known_error": "In our tests on over 100 crystals, our DFT code's and VASP's mean charges of an element differed by 0.01 e in the median, and by about 0.3 e at most, in perchlorates, where our DFT code's match a calculation with all the electrons."}, "notes": ["A Bader charge is not an oxidation state: in a salt it's usually smaller, and in an alloy it also counts how the atoms share the space.", "Our own script averages the atoms' charges, and gives any maximum of the density on a bond between two like atoms of a non-metal or metalloid to those atoms.", "Electrons between the atoms, as in an electride, count as an atom's unless the density has a maximum there.", "The values leave out spin–orbit coupling."], "values": {"mean_charges_e": {"La": 1.61, "Sb": -1.62, "P": -1.81, "Se": -1.42}, "mean_basin_volumes_Å3": {"La": 23.7, "Sb": 42.7, "P": 34.8, "Se": 34.6}}, "structure": {"cell": {"a": 7.71, "b": 4.449, "c": 7.71, "beta": 109.31}, "sites": [["La", "2m", 0.2383, 0, 0.7332], ["La", "2n", 0.2471, 0.5, 0.2626], ["Sb", "1a", 0, 0, 0], ["Sb", "1e", 0.5, 0.5, 0], ["P", "1f", 0, 0.5, 0.5], ["Se", "1g", 0.5, 0, 0.5]], "relaxed_in": "r²SCAN+rVV10", "starting_structure": "a calculated one from the Alexandria database"}, "ground_state": {"method": "r²SCAN+rVV10", "program": "our DFT code", "energy_above_hull_meV_per_atom": 31, "magnetic_order": "none"}, "run_times": {"this_property": ["Our DFT code, r²SCAN+rVV10 single point with Bader charges (8 atoms, 336 k-points): 22 s on 16 vCPUs (AMD EPYC)."]}}